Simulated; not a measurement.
{"formula": "Tl2TeBr6", "space_group": "P4/mnc", "property": "relaxed structure and ground state", "method": {"name": "r²SCANh", "program": "dft", "in_general": "The crystal is relaxed with density functional theory in a plane-wave PAW code, using r²SCANh, a hybrid of r²SCAN with a tenth of exact exchange, with spin. DFT starts from a learned potential's guess (PET-MAD or PET-OMat) where that lies near the starting structure, and from the starting structure too where the guess goes far. A few collinear magnetic orders are tried wherever a moment survives, and the relaxation keeps the starting symmetry unless such an order lowers it. All this is at 0 K, for perfectly ordered crystals, without zero-point energy, spin–orbit coupling, a Hubbard U or long-range dispersion forces. Here r²SCAN relaxes each crystal first and searches its magnetic orders. r²SCANh then relaxes it again on a coarser k-mesh, and its energy is corrected to the usual mesh by the change that r²SCAN shows between the two. That leaves an error of about 2 meV per atom in an insulator, and up to 20 in a metal. Where both functionals give a crystal no moments and a gap of over 0.15 eV, and r²SCAN shows that the coarser mesh displaces its structure, that is corrected in the same way.", "caveats": ["Spin–orbit coupling, which is left out, may narrow this gap. In our tests on 202 insulators with thallium, pooled over methods from PBE and r²SCAN to hybrids and G₀W₀, it took 0.15 eV off the gap in the median, and up to 1.0."]}, "values": {"volume_Å3_per_atom": 33.9, "density_g_per_cm3": 5.53, "formation_energy_eV_per_atom": -0.707, "band_gap_eV": 2.79, "least_direct_gap_eV": 3.0, "magnetic_order": "none"}, "structure": {"cell": {"a": 7.416, "c": 11.096}, "sites": [["Tl", "4d", 0, 0.5, 0.25], ["Te", "2a", 0, 0, 0], ["Br", "4e", 0, 0, 0.2447], ["Br", "8h", 0.2012, 0.3042, 0]], "relaxed_in": "r²SCANh", "starting_structure": "a measured one from the Crystallography Open Database", "before_relaxation": {"space_group": "P4/mnc", "cell": {"a": 7.468, "c": 10.682}, "sites": [["Tl", "4d", 0, 0.5, 0.25], ["Te", "2a", 0, 0, 0], ["Br", "4e", 0, 0, 0.255], ["Br", "8h", 0.2292, 0.2883, 0]]}}, "measured": ["Measured at an unlisted temperature: a = 7.468 Å and c = 10.682 Å (Journal of Alloys and Compounds 367, 115, 2004; COD 1533512). The relaxed volume is 2.4% larger. In the measured cell, the relaxed fractional coordinates put every atom within 0.24 Å of its measured place."], "notes_on_the_results": {"notes": ["Relaxed Tl₂TeBr₆: space group P4/mnc, 18 atoms in the primitive cell, 33.90 Å³ per atom, 5.53 g/cm³", "Neighbours: Tl has 8 Br (4 at 3.47 and 4 at 3.71 Å) [distorted TlBr₈ cube; 4 more Br at 4.21 Å]. Te has 6 Br (4 at 2.70 and 2 at 2.71 Å) [TeBr₆ octahedron]. Br1 has 1 Te at 2.71 Å and 4 Tl at 3.71 Å. Br2 has 1 Te at 2.70 Å and 2 Tl at 3.47 Å.", "DFT ends in this structure both from the starting structure and from a learned potential's guess. Those two relaxations were in r²SCAN, from whose result r²SCANh went on.", "Formation energy: −0.707 eV per atom, from hcp Tl (space group P6_3/mmc), trigonal Te (space group P3_121) and solid Br₂ (space group Cmce).", "Magnetism: no moments.", "r²SCAN had relaxed the crystal to 33.94 Å³ per atom.", "Band gap (r²SCANh): 2.79 eV, indirect, from Γ to R. The least direct gap is 3.00 eV, at R. Spin–orbit coupling, which is left out, may narrow this gap. In our tests on 202 insulators with thallium, pooled over methods from PBE and r²SCAN to hybrids and G₀W₀, it took 0.15 eV off the gap in the median, and up to 1.0. On this structure r²SCAN's gap is 2.33 eV, and its least direct gap is 2.52 eV."]}, "run_times": {"this_calculation": ["r²SCAN single point, 4 runs (18 atoms): from 19 s (8 k-points) to 36 s (64 k-points) on 4 vCPUs (Intel Xeon), summing to 1.8 min.", "r²SCAN relaxation, 2 runs (18 atoms, 18 k-points): 28 s (5 steps) and 34 s (6 steps) on 4 vCPUs (Intel Xeon).", "r²SCAN relaxation (18 atoms, 64 k-points, 2 steps): 12 s on 16 vCPUs (Intel Xeon).", "r²SCANh relaxation (18 atoms, 8 k-points, 4 steps): 45 s on 16 vCPUs (Intel Xeon).", "r²SCAN single point with band energies, 2 runs (18 atoms, 18 k-points): 7 s (bands at 21 k-points) and 8 s (bands at 29 k-points) on 16 vCPUs (Intel Xeon).", "r²SCAN single point with band energies, 3 runs (18 atoms, 18 k-points, bands at 10 k-points): 35 to 41 s each on 4 vCPUs (Intel Xeon), summing to 1.9 min.", "r²SCANh single point with band energies (18 atoms, 18 k-points, bands at 3 k-points): 42 s on 16 vCPUs (Intel Xeon).", "Together these used 49 vCPU-minutes."]}}